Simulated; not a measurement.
{"formula": "Ta4V2Ge3C3", "space_group": "C2/c", "property": "relaxed structure and formation energy", "method": {"name": "r²SCAN", "program": "dft", "known_error": "On alloys and other crystals with few anions or none in our tests, it missed measured formation enthalpies by 0.05 eV per atom and volumes by 1.5% on average. Its competing phases and elements may have used any of our builds. Put on one zero, their energies agreed within 0.13 meV per atom in nine of ten, but about one magnetic run in fifty ended in another state."}, "notes": ["A learned potential took the relaxation's first steps, and DFT finished it. No distortion of lower symmetry was looked for, except any that an order of spins or orbitals brings, so the crystal may be unstable against one.", "The values with spin–orbit coupling rest on a further run, with no atom moved. All the others leave it out.", "The hull is built from a list of measured and predicted phases of these elements, in the same method. Most of those were relaxed by a learned potential and then loosely by DFT, which in a few left the potential's cell as it was.", "In our tests the cohesive energies of 22 transition metals missed by 0.4 eV per atom on average, and a compound carries its elements' errors in proportion.", "The states at the Fermi level are averaged over about 0.1 eV.", "A label such as Ta1 counts that element's sites, in the structure's order.", "The formation energy is relative to bcc Ta, bcc V, diamond Ge and graphite.", "Our list of phases has no other structure of this formula, so none was compared."], "values": {"formation_energy_eV_per_atom": -0.528, "energy_above_hull_meV_per_atom": 14, "cohesive_energy_eV_per_atom": 6.83, "band_gap_eV": 0.0, "states_at_fermi_level_per_eV_per_atom": 0.37, "unenhanced_sommerfeld_coefficient_mJ_per_K2_per_mol_of_atoms": 0.87, "density_g_per_cm3": 11.18, "volume_Å3_per_atom": 13.37, "magnetic_order": "none", "formation_energy_with_spin_orbit_eV_per_atom": -0.528, "band_gap_with_spin_orbit_eV": 0.0, "states_at_fermi_level_with_spin_orbit_per_eV_per_atom": 0.36, "dimensions_of_bonding": 3, "is_polar": false, "nearest_neighbours_Å": {"V–C": 2.08, "Ta–C": 2.17, "V–Ge": 2.64}, "neighbours": {"Ta1 and Ta2": "3 C at 2.17 to 2.19 Å, 3 Ge at 2.70 Å, 4 V at 2.85 to 3.19 Å and 5 Ta at 2.98 to 3.18 Å", "V": "3 C (2 at 2.08 and 1 at 2.11 Å), 3 Ge at 2.64 Å, 1 V at 2.73 Å and 8 Ta at 2.85 to 3.19 Å", "Ge1 and Ge2": "2 V at 2.64 Å, 4 Ta at 2.70 Å and 2 Ge at 2.88 Å", "C1": "2 V at 2.11 Å and 4 Ta at 2.17 Å [CV₂Ta₄ octahedron, angles 84 to 96°]", "C2": "2 V at 2.08 Å and 4 Ta (2 at 2.17 and 2 at 2.19 Å) [CV₂Ta₄ octahedron, angles 82 to 96°]"}, "lowest_mixture_of_other_formulas": [{"formula": "Ta6C5", "space_group": "P3_112", "share_of_atoms": 0.5, "formation_energy_eV_per_atom": -0.718, "structure_is_by_analogy": true}, {"formula": "V10Ge6C", "space_group": "P-31m", "share_of_atoms": 0.283, "formation_energy_eV_per_atom": -0.481, "structure_is_by_analogy": true}, {"formula": "Ge", "share_of_atoms": 0.114}, {"formula": "Ta10Ge6C", "space_group": "P-31m", "share_of_atoms": 0.103, "formation_energy_eV_per_atom": -0.458, "structure_is_by_analogy": true}], "energy_above_that_mixture_meV_per_atom": 14}, "structure": {"cell": {"a": 9.512, "b": 5.493, "c": 12.68, "beta": 104.45}, "sites": [["Ta", "8f", 0.115, 0.0851, 0.0953], ["Ta", "8f", 0.2191, 0.0826, 0.4047], ["V", "8f", 0.0546, 0.4176, 0.9168], ["Ge", "4e", 0, 0.8859, 0.25], ["Ge", "8f", 0.1515, 0.4318, 0.2504], ["C", "4c", 0.25, 0.25, 0], ["C", "8f", 0.0827, 0.2517, 0.5]], "relaxed_in": "r²SCAN", "before_relaxation": {"source": "a calculated one from the Open Quantum Materials Database", "space_group": "C2/c", "cell": {"a": 9.506, "b": 5.488, "c": 12.892, "beta": 104.15}, "sites": [["Ta", "8f", 0.1146, 0.0847, 0.0944], ["Ta", "8f", 0.2192, 0.0828, 0.4056], ["V", "8f", 0.0551, 0.4174, 0.9172], ["Ge", "4e", 0, 0.8852, 0.25], ["Ge", "8f", 0.152, 0.4308, 0.2503], ["C", "4c", 0.25, 0.25, 0], ["C", "8f", 0.0825, 0.2527, 0.5]]}}, "notes_on_the_results": {"notes": ["Through its 3 C, each Ta shares edges with 2 Ta and 1 V, and corners with 5 Ta (Ta–C–Ta 93 to 180°) and 4 V. Through its 3 C, V shares edges with 2 Ta and 1 V, and corners with 8 Ta and 1 V (V–C–V 180°). That count leaves out Ge.", "No lower state came from starting with parallel or opposed spins."]}, "run_times": {"relaxation_and_ground_state": ["The learned potential PET-OMat, first guess at the structure, which DFT may not use (24 atoms): 8 s on 4 vCPUs (Intel Xeon).", "r²SCAN single point, 12 runs: from 11 s (24 atoms, 36 k-points, spin-polarised) to 94 s (48 atoms, 60 k-points, spin-polarised, light settings) on 16 vCPUs, summing to 6.6 min.", "r²SCAN relaxation (24 atoms, 144 k-points, 6 steps): 35 s on 16 vCPUs (Intel Xeon).", "r²SCAN single point with band energies (24 atoms, 144 k-points, bands at 219 k-points): 59 s on 16 vCPUs (Intel Xeon).", "r²SCAN single point with density of states (24 atoms, 64 k-points, 512-point k-mesh for the density of states): 40 s on 16 vCPUs (Intel Xeon).", "r²SCAN+SOC single point with density of states (24 atoms, 64 k-points, 512-point k-mesh for the density of states): 2.0 min on 16 vCPUs (Intel Xeon).", "Together these used 2.9 vCPU-hours."]}}